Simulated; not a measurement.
{"property": "core-level binding energies and their shifts (XPS)", "surface": "bare Al(111)", "species": "TiCl4 (titanium tetrachloride), adsorbed whole. Its Ti is bonded to 4 Al of the surface; 2 of its Cl are each bonded to 1 Al of the surface.", "structure_from": "r²SCAN+rVV10 in our DFT code relaxed it, after a search with a learned potential. It's the lowest structure found in which the adsorbate stays whole, and its reactions, which may lead lower, weren't searched for. In that functional it lies at -1.13 eV from the clean slab and the free adsorbate.", "series": ["Core levels after adsorption of compounds of Ti on bare Al(111), changing the ligands", "Core levels after adsorption of the compounds MCl4 on bare Al(111), changing the central atom M", "Core levels after adsorption of TiCl4 on the close-packed faces of bare metals, changing the metal"], "slab": "The slab was cut from the bulk crystal, with 4 atomic layers. The lowest 2 are held at the bulk's places. Here its cell has 64 Al, Ti and 4 Cl in all, on 1.10 nm², which makes 0.91 of the added species per nm².", "definition": "A binding energy is the energy that takes one electron out of that atom's core shell, with the other electrons relaxed and the nuclei held, as in the main line of an X-ray photoelectron spectrum (XPS). It counts from the Fermi level. For a shift from a gas, the clean face's work function is added. A shift is this line less the other, so that a positive one is a higher binding energy. Its initial-state part is the change in the depth of the shell's Kohn–Sham level without a hole, and its final-state part is the rest, which is negative where the hole is better screened. Satellites, multiplets and vibrations are left out.", "method": "Plane-wave PAW DFT in VASP 6.6.1, in r²SCAN, RPBE and PBEsol, all on that one structure, with a cutoff of 450 eV, real-space projectors, Gaussian smearing of 0.15 eV, a Γ-centred 3×3 mesh, and the Coulomb kernel cut off across the vacuum. The PAW files are Al_GW, Ti_sv and Cl_GW. Each energy is the difference of two self-consistent total energies, with and without the hole (ΔSCF). The hole is spherical and has no spin, and the rest of the core is frozen. The runs have no spin. The electron goes to the Fermi level. Our own classical correction, for a charge and its mirror image with the calculated dipole, takes out the repulsion of the hole's periodic images. Charges are Bader's, from critic2, and count the hole's own. They're only a rough guide to a shift, since a hole makes its atom's basin swell, and the border between two atoms of one element moves easily. So a species' gain of Bader electrons overstates what the hole draws from the slab, most of all where its atom is bonded to the surface. A bond here is a distance within about 0.4 Å of the sum of two covalent radii.", "scale": "The calculation gives only differences, so each functional is made to match one measured line of each element, which no shift depends on: Ti 2p3/2 at 453.8 eV from the Fermi level in titanium (as given by the X-Ray Data Booklet); Cl 2p3/2 at 207.39 eV in HCl gas (as given by Beach, 1985); Al 2p3/2 at 72.7 eV from the Fermi level in aluminium (as given by Preobrajenski et al., 2021).", "known_errors": "Our lab check was on faces of metals, clean and with atoms or small molecules. r²SCAN missed 19 measured shifts of the substrate's own top atoms by 0.07 eV on average, or 20% of their mean size (RPBE by 0.06 eV and PBEsol by 0.06 eV), and by 0.1 at most, and had the right sign in 15 of the 15 of 0.2 eV or more. It missed 34 binding energies by 0.20 eV on average, or 0.05% (RPBE by 0.26 eV and PBEsol by 0.27 eV), and by 0.7 at most. In a change of those from one species or surface to another it missed by 0.29 eV, or 23% of the changes' mean size. That met our own marks. It had no case like this one, with such a species on this sort of substrate, so these values' errors may be larger. A transition metal's own line in a compound is less sure: r²SCAN missed 6 measured shifts of Ti, Cr, Fe and Co between gases by 0.45 eV on average, or 18% (HSE06 by 0.30 eV). The scale of Ti is set in a metallic crystal, and carries over to other materials less well. On such scales r²SCAN's binding energies of gases were off from measurements by -0.1 to +0.1 eV for Sn, -1.2 to -0.3 eV for Ti, -1.1 to -0.3 eV for Cr, +0.3 to +0.4 eV for Fe and +0.2 to +0.9 eV for Co (at most 0.3%), and no other element was tested. A distance between such a line and another element's has that error too, and shifts between like compounds should be surer. On the molecules by which we chose the PAW files, r²SCAN's shifts differed on average from those of all-electron PySCF, whose whole core relaxes, by 0.09 eV for Ti (3%; 3 molecules; 0.10 eV in the final-state part alone), 0.09 eV for Cl (3%; 7 molecules; 0.03 eV in the final-state part alone) and 0.15 eV for Al (6%; 6 molecules; 0.09 eV in the final-state part alone). In tests on Al, Cu or Ru, a line moved by 0.02 eV on average and 0.07 at most with the holes twice as far apart, at the same coverage (6 holes, in PBEsol); by 0.01 eV on average and 0.02 at most with a finer k-mesh (6 holes, in PBEsol); by 0.04 eV on average and 0.14 at most with a cutoff of 600 eV and exact projectors (6 holes, in r²SCAN). At the top of a tall species the holes' distance moved one by 0.11 eV. No thicker slab of a metal was tested. No shift of a surface species from a free molecule was checked against measurements, and such a one also has the error of the face's vacuum level. The lines are for this coverage, and include the field of the species in the other cells. In three PBEsol tests outside metals, a quarter of the coverage moved a line by 0.14 to 0.37 eV, or 14 to 27% of the species' change to the vacuum level. A line also depends on its structure: bonds 0.02 Å shorter moved one molecule's Hf 4f by 0.22 eV.", "substrate": {"about": "Its own lines are of a hole in a supercell of 64 atoms of the bulk crystal, at the slab's calculated lattice. The scales' crystals have lattices of their own, so even a pure metal's line can differ a little from the one that sets its scale.", "binding_energy_eV": {"Al 2p3/2": {"r²SCAN": 72.65, "RPBE": 72.64, "PBEsol": 72.64}}, "clean_face's_work_function_eV": {"r²SCAN": 4.07, "RPBE": 3.97, "PBEsol": 4.1}, "work_function_with_the_species_in_r²SCAN_eV": 4.97}, "lines": [{"line": "Ti 2p3/2", "atom": "Ti1", "which_is": "Ti in TiCl4, bonded to 4 Cl, and to 4 Al of the surface", "atoms_like_it_with_itself": 1, "bond_lengths_ang": {"Cl": [2.3, 2.31, 2.49, 2.49], "surface Al": [2.72, 2.72, 3.04, 3.08]}, "height_over_the_clean_face's_outermost_heavy_atom_ang": 2.3, "doubt": "So cases with and without spin compare poorly.", "binding_energy_eV": {"RPBE": 454.77, "PBEsol": 454.74}, "shifts": [{"from": "free TiCl4's Ti bonded to 4 Cl", "eV": {"RPBE": -5.86, "PBEsol": -5.71}, "initial-state_part_in_r²SCAN_eV": -2.29, "final-state_part_in_r²SCAN_eV": -3.78}], "in_r²SCAN": {"bader_charge_without_and_with_the_hole_e": [1.5, 1.07], "species'_gain_of_bader_electrons_with_the_hole": 1.31, "correction_for_the_hole's_images_already_included_eV": 0.0}}, {"line": "Cl 2p3/2", "atom": "Cl2", "which_is": "Cl in TiCl4, bonded to Ti, and to Al of the surface", "atoms_like_it_with_itself": 2, "bond_lengths_ang": {"Ti": [2.49], "surface Al": [2.29]}, "height_over_the_clean_face's_outermost_heavy_atom_ang": 2.7, "binding_energy_eV": {"r²SCAN": 198.82, "RPBE": 198.82, "PBEsol": 198.89}, "shifts": [{"from": "free TiCl4's Cl bonded to Ti", "eV": {"r²SCAN": -3.14, "RPBE": -3.12, "PBEsol": -3.04}, "initial-state_part_in_r²SCAN_eV": -0.9, "final-state_part_in_r²SCAN_eV": -2.24}], "in_r²SCAN": {"bader_charge_without_and_with_the_hole_e": [-0.79, -0.12], "species'_gain_of_bader_electrons_with_the_hole": 0.55, "correction_for_the_hole's_images_already_included_eV": -0.02}}, {"line": "Cl 2p3/2", "atom": "Cl3", "which_is": "Cl in TiCl4, bonded to Ti", "atoms_like_it_with_itself": 2, "bond_lengths_ang": {"Ti": [2.3]}, "height_over_the_clean_face's_outermost_heavy_atom_ang": 3.0, "binding_energy_eV": {"r²SCAN": 197.97, "RPBE": 198.03, "PBEsol": 198.1}, "shifts": [{"from": "free TiCl4's Cl bonded to Ti", "eV": {"r²SCAN": -3.99, "RPBE": -3.92, "PBEsol": -3.83}, "initial-state_part_in_r²SCAN_eV": -1.66, "final-state_part_in_r²SCAN_eV": -2.33}], "in_r²SCAN": {"bader_charge_without_and_with_the_hole_e": [-0.64, -0.03], "species'_gain_of_bader_electrons_with_the_hole": 0.64, "correction_for_the_hole's_images_already_included_eV": -0.04}}, {"line": "Al 2p3/2", "atom": "Al4", "which_is": "surface Al bonded to 6 Al, and to Cl and Ti of the species", "atoms_like_it_with_itself": 2, "bond_lengths_ang": {"Al": [2.81, 2.82, 2.87, 2.88, 2.88, 2.89], "species Cl": [2.3], "species Ti": [3.04]}, "height_over_the_clean_face's_outermost_heavy_atom_ang": 0.3, "binding_energy_eV": {"r²SCAN": 73.13, "RPBE": 73.13, "PBEsol": 73.12}, "shifts": [{"from": "the substrate's own line", "eV": {"r²SCAN": 0.48, "RPBE": 0.49, "PBEsol": 0.48}, "initial-state_part_in_r²SCAN_eV": 0.44, "final-state_part_in_r²SCAN_eV": 0.04}], "in_r²SCAN": {"bader_charge_without_and_with_the_hole_e": [0.67, -0.54], "correction_for_the_hole's_images_already_included_eV": 0.0}}, {"line": "Al 2p3/2", "atom": "Al5", "which_is": "surface Al bonded to 9 Al, and to Ti of the species", "atoms_like_it_with_itself": 2, "bond_lengths_ang": {"Al": "2.79 to 2.94", "species Ti": [2.72]}, "height_over_the_clean_face's_outermost_heavy_atom_ang": 0.0, "binding_energy_eV": {"r²SCAN": 72.46, "RPBE": 72.52, "PBEsol": 72.54}, "shifts": [{"from": "the substrate's own line", "eV": {"r²SCAN": -0.19, "RPBE": -0.12, "PBEsol": -0.11}, "initial-state_part_in_r²SCAN_eV": -0.21, "final-state_part_in_r²SCAN_eV": 0.02}], "in_r²SCAN": {"bader_charge_without_and_with_the_hole_e": [-0.02, -1.5], "correction_for_the_hole's_images_already_included_eV": 0.0}}], "agreement_of_the_functionals": {"shifts_whose_sign_they_agree_on": 5, "shifts_whose_sign_they_disagree_on": 0, "their_mean_span": "0.14 eV, or 5% of the shifts' mean size"}, "clean_face's_top_atoms'_binding_energies_in_r²SCAN_eV": ["Al bonded to 9 Al, 0.0 Å deep: 72.58", "Al bonded to 12 Al, 2.3 Å deep: 72.63"], "structure": {"about": "In Å, with z along the outward normal. The atoms with lines are numbered, and the rest of the species and the slab's nearest atoms follow.", "cell_ang": [[11.281, 0.0, 0.0], [-5.641, 9.77, 0.0], [0.0, 0.0, 20.0]], "atoms": ["Ti1 0.00 0.00 0.00", "Cl2 0.04 -2.46 0.38", "Cl3 -2.18 -0.03 0.75", "Al4 -0.01 2.33 -1.95", "Al5 -1.47 -0.04 -2.29", "Cl -0.04 2.46 0.35", "Cl 2.18 0.04 0.74", "Al 0.02 -2.42 -1.91", "Al 1.47 -0.04 -2.28", "Al -1.38 -1.68 -4.56", "Al -4.26 -0.05 -2.27", "Al -2.83 0.77 -4.60", "Al -2.84 -2.50 -2.31", "Al 0.00 0.78 -4.56", "Al -2.87 2.42 -2.30", "Al -1.41 4.82 -2.29", "Al 1.40 4.82 -2.30", "Al 2.86 2.42 -2.30", "Al -1.40 3.19 -4.58", "Al 1.39 3.18 -4.57"]}, "run_times": ["the ground state of a slab in VASP, in PBEsol and then RPBE and then r²SCAN (69 atoms): 765 s on 16 vCPUs (AMD EPYC).", "a core hole of a slab in VASP, in PBEsol and then RPBE and then r²SCAN, 5 runs (69 atoms): 338 to 669 s each on 16 vCPUs (AMD EPYC)."]}